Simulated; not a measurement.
{"formula": "CaNiZnSi2", "space_group": "I-4m2", "property": "surface energy and work function", "of": {"face": "(0 0 1)", "terminations": ["half a plane of Ca, with Si at 1.19 Å beneath it as cut", "half a plane of Ca, with Si at 1.19 Å beneath it as cut"]}, "method": {"name": "r²SCAN on a slab", "program": "dft", "known_error": "In our r²SCAN tests, work functions were 0.2 eV too low on average and up to 0.7 (37 faces of 16 crystals), and five elements' mean surface energies within 21% of measurement; compounds' are untested."}, "notes": ["The slab has no spin, so any moment that Ni would take up at the face is left out.", "The surface stress is rough: in our test on one face of a metal, it went from 0.8 to 1.9 N/m with the mesh and the thickness.", "The cut leaves half of one plane on each side, and a face that ends in a whole plane can have very different values.", "The cut breaks 24.9 Ca–Si (3.07 Å), 12.5 Ca–Ni (3.21 Å), 12.5 Ca–Zn (3.21 Å) and 6.2 Si–Si (2.38 Å) bonds per nm², for the two new faces together.", "The slab's two sides end in the same planes, but their atoms may lie differently, so its energy and stress are their means, and any pair of numbers has one for each.", "The slab is bare and stoichiometric. A learned potential (PET-OMat) chose its cut and starting positions, from which r²SCAN relaxed it, with its middle held. A reconstruction may have been missed, and no other thickness was tried."], "structure": {"cell": {"a": 4.008, "c": 10.046}, "sites": [["Ca", "2a", 0, 0, 0], ["Ni", "2c", 0, 0.5, 0.25], ["Zn", "2d", 0, 0.5, 0.75], ["Si", "4e", 0, 0, 0.3814]], "relaxed_in": "r²SCAN", "starting_structure": "a calculated one from the Open Quantum Materials Database", "slab": {"atoms": 30, "thickness_A": 15.1, "surface_cell": {"a": 4.01, "b": 8.02, "gamma": 90.0}}}, "values": {"mean_surface_energy_J_per_m2": 1.55, "work_function_eV": [2.88, 2.92], "mean_tensile_surface_stress_averaged_over_directions_N_per_m": 0.6, "outer_atoms_move_out_from_slab_middle_A": [{"Ca": -0.25}, {"Ca": -0.21}]}, "ground_state": {"method": "r²SCAN", "program": "dft", "energy_above_hull_meV_per_atom": 31, "magnetic_order": "none"}, "notes_on_the_results": {"notes": ["Another cut of this face gives 1.54 J/m², as the mean of its two sides.", "Another cut of this face gives 1.46 J/m², as the mean of its two sides.", "Another cut of this face gives 1.55 J/m²."]}, "run_times": {"this_property": ["The learned potential PET-OMat, first guess at the structure, which DFT may not use (5 atoms): 10 s on 4 vCPUs (AMD EPYC).", "The learned potential PET-OMat, screening and relaxations of candidate slabs, 3 runs (at most 112 atoms): from 36 s (1 face) to 3.4 min (13 faces) on 16 vCPUs (AMD EPYC), summing to 4.6 min.", "r²SCAN relaxation in a fixed cell, 7 runs (cell with vacuum): from 28 s (15 atoms, 81 k-points, 4 steps) to 2.0 min (40 atoms, 35 k-points, 5 steps) on 16 vCPUs (Intel Xeon), summing to 7.7 min.", "r²SCAN single point, 10 runs: from 36 s (15 atoms, 196 k-points, cell with vacuum) to 2.9 min (40 atoms, 70 k-points, cell with vacuum) on 16 vCPUs (Intel Xeon), summing to 12 min.", "r²SCAN single point, 3 runs (5 atoms): from 72 s (3,528 k-points) to 2.4 min (2,700 k-points) on 4 vCPUs (Intel Xeon), summing to 4.8 min.", "Together these used 6.8 vCPU-hours.", "These runs were for 7 cuts of its faces together."]}}